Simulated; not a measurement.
{"material": "monolayer TiS₃ on Re(10-10)", "family": "contacts to monolayer semiconductors", "design": {"channel": "TiS3", "contact": "Re", "face": "(10-10)"}, "system": "monolayer TiS₃ on Re(10-10)", "channel": "TiS₃", "contact": "Re", "contact_structure": "hcp", "contact_face": "(10-10)", "method": "One unstrained sheet on a slab of the contact, relaxed in r²SCAN+rVV10 by our DFT code, with 0.1 eV of Gaussian smearing, from a structure that the learned potential PET-MAD had chosen and relaxed. The free sheet's HSE06 band edges, with spin–orbit shifts from r²SCAN in VASP, are placed by the electrostatic potential at the sheet's innermost atoms. The values are the cells' weighted mean.", "check_against_measurements": {"summary": "Against published spectra of 18 monolayers on clean conductors (such as those of Bruix et al.), hole barriers were 0.20 eV off (root mean square, and 0.64 at worst), and the change from one channel to another 0.13 eV off, while three monolayer transistors' electron barriers (Xing et al. and Liu et al.) were 0.16 to 0.63 eV under the calculated ones. The change from one contact to another is much less sure: in those spectra it was 0.23 eV off, no better than predicting no change (0.20), and in devices, mostly of thicker flakes that were calculated as one sheet, it was 0.34 eV off against 0.42, a gain that rests on one laboratory's series, with only 5 of 14 large calculated changes measured at half their size or more. One more measured contact gave no result, as its relaxation didn't settle. A later comparison, with one spectrum each of MoSSe, WSSe, PtTe₂, phosphorene, arsenene and PbI₂ (such as that of Sakano et al.), was worse: their hole barriers were 0.38 eV off (0.73 for phosphorene), and a change of channel 0.41 eV, against 0.73 for predicting none. Beyond those, only the dichalcogenides of Mo and W, PtSe₂, InSe and GaSe were compared. The other properties, the metallic compounds and most of the other contacts weren't.", "properties": {"electron barrier": {"bar": "missed, with an error of 0.23 eV in a change of contact in spectra, against 0.20 for predicting no change, though it met the bar in devices and, over all the spectra, for a change of channel", "least_change_taken_as_resolved": "0.45 eV"}, "hole barrier": {"bar": "missed, with an error of 0.23 eV in a change of contact in spectra, against 0.20 for predicting no change, though it met the bar in devices and, over all the spectra, for a change of channel", "least_change_taken_as_resolved": "0.45 eV"}}, "failed": {"a barrier's change between two contacts, against spectra": "an error in a change of 0.23 eV, against a bar of 0.40 and 0.20 for predicting no change, though it beat that against devices"}}, "limits": "This is an ideal, clean and static contact to an undoped sheet, unlike a metal that is evaporated straight onto one. The free sheet's edges are moved rigidly, which leaves out the contact's screening of the gap and the mixing of their states. Barriers read from transistors can be far lower. Only pure Fe, Co and Ni have spin, and no charge density wave is looked for, though a contact's free top layer can relax into one. The sheet can shift one thin slab's work function by up to about 0.3 eV.", "caution": "Some of these results are doubtful; see the notes after them.", "definitions": "The electron barrier is the sheet's conduction edge less the Fermi level, and the hole barrier the Fermi level less its valence edge. The spacing is between the two facing planes of atoms. The work of separation parts the two without letting either relax.", "free_sheet": {"structure": "ZrSe₃ type", "lattice_A": [3.401, 5.006], "ionisation_energy_eV": 5.817, "electron_affinity_eV": 4.702}, "values": {"electron_barrier_eV": 0.009, "hole_barrier_eV": 1.106, "work_function_of_slab_underside_eV": 4.842, "vacuum_level_change_on_adding_sheet_eV": -0.019, "rigid_work_of_separation_J_per_m2": 5.801, "spacing_between_outer_planes_A": 1.759}, "cells": [{"contact_thickness": "8 planes", "contact_strains": [0.0391, -0.0447], "area_A2": 85.13, "weight": 0.5, "values": {"electron_barrier_eV": 0.006, "hole_barrier_eV": 1.109, "work_function_of_slab_underside_eV": 4.847, "vacuum_level_change_on_adding_sheet_eV": -0.026, "rigid_work_of_separation_J_per_m2": 5.84, "spacing_between_outer_planes_A": 1.757}, "largest_force_eV_per_A": 0.028, "structure_from_learned_potential": {"cell_A": [[0.0, 5.006, 0.0], [-17.005, 0.0, 0.0], [0.0, 0.0, 29.959]], "symbols": ["Ti", "Ti", "S", "S", "S", "S", "S", "S", "Ti", "Ti", "S", "S", "S", "S", "S", "S", "Ti", "Ti", "S", "S", "S", "S", "S", "S", "Ti", "Ti", "S", "S", "S", "S", "S", "S", "Ti", "Ti", "S", "S", "S", "S", "S", "S", "Re", "Re", "Re", "Re", "Re", "Re", "Re", "Re", "Re", "Re", "Re", "Re", "Re", "Re", "Re", "Re", "Re", "Re", "Re", "Re", "Re", "Re", "Re", "Re", "Re", "Re", "Re", "Re", "Re", "Re", "Re", "Re", "Re", "Re", "Re", "Re", "Re", "Re", "Re", "Re", "Re", "Re", "Re", "Re", "Re", "Re", "Re", "Re", "Re", "Re", "Re", "Re", "Re", "Re", "Re", "Re"], "positions_A": [[-21.303, 2.839, 21.312], [-19.882, 5.531, 18.494], [-21.663, 4.735, 17.205], [-19.507, 3.865, 22.643], [-20.054, 6.828, 16.236], [-19.502, 6.839, 22.652], [-21.272, 5.363, 20.481], [-19.766, 2.878, 19.322], [-17.938, 2.847, 20.987], [-16.484, 5.385, 18.247], [-18.321, 4.336, 16.934], [-16.226, 3.877, 22.428], [-16.528, 6.943, 16.29], [-16.211, 6.843, 22.424], [-17.993, 5.367, 20.074], [-16.245, 2.872, 19.149], [-14.53, 2.876, 20.94], [-12.523, 5.508, 18.664], [-15.017, 4.488, 16.314], [-12.972, 3.883, 22.657], [-13.262, 7.074, 16.817], [-12.956, 6.859, 22.614], [-14.604, 5.388, 19.896], [-12.598, 2.961, 19.43], [-11.107, 2.887, 21.383], [-9.309, 5.28, 18.949], [-10.849, 4.992, 17.181], [-9.466, 3.862, 22.959], [-10.171, 7.48, 16.185], [-9.458, 6.837, 22.947], [-11.12, 5.431, 20.541], [-9.336, 2.836, 19.599], [-7.707, 2.836, 21.509], [-6.056, 5.099, 18.954], [-7.762, 5.198, 17.244], [-5.932, 3.843, 22.905], [-6.65, 7.593, 16.196], [-5.931, 6.821, 22.912], [-7.714, 5.305, 20.713], [-6.093, 2.757, 19.59], [-2.352, 3.622, 14.887], [0.013, 0.012, 14.99], [-4.862, 2.159, 14.803], [-9.815, 4.318, 14.847], [-7.368, 0.734, 14.917], [-12.151, 2.722, 14.903], [-14.588, 1.414, 14.977], [-0.017, 2.478, 14.028], [-14.59, 3.946, 14.043], [-2.455, 1.093, 14.034], [-7.289, 3.244, 14.021], [-4.852, 4.66, 14.026], [-9.692, 1.8, 14.016], [-12.158, 0.273, 14.008], [-1.215, 4.291, 12.489], [-15.791, 0.715, 12.489], [-3.644, 2.861, 12.489], [-8.503, 5.006, 12.489], [-6.073, 1.43, 12.489], [-10.932, 3.576, 12.489], [-13.361, 2.145, 12.489], [-15.791, 3.218, 11.688], [-13.361, 4.648, 11.688], [-1.215, 1.788, 11.688], [-6.073, 3.933, 11.688], [-3.644, 0.358, 11.688], [-8.503, 2.503, 11.688], [-10.932, 1.073, 11.688], [0.0, 5.006, 10.063], [-14.576, 1.43, 10.063], [-2.429, 3.576, 10.063], [-7.288, 0.715, 10.063], [-4.859, 2.145, 10.063], [-9.717, 4.291, 10.063], [-12.147, 2.861, 10.063], [-14.576, 3.933, 9.232], [-12.147, 0.358, 9.232], [0.0, 2.503, 9.232], [-4.859, 4.648, 9.232], [-2.429, 1.073, 9.232], [-7.288, 3.218, 9.232], [-9.717, 1.788, 9.232], [-15.791, 0.715, 7.649], [-13.361, 2.145, 7.649], [-1.215, 4.291, 7.649], [-6.073, 1.43, 7.649], [-3.644, 2.861, 7.649], [-8.503, 5.006, 7.649], [-10.932, 3.576, 7.649], [-13.361, 4.648, 7.0], [-10.932, 1.073, 7.0], [-15.791, 3.218, 7.0], [-3.644, 0.358, 7.0], [-1.215, 1.788, 7.0], [-6.073, 3.933, 7.0], [-8.503, 2.503, 7.0]]}, "structure_after_dft": {"cell_A": [[0.0, 5.006, 0.0], [-17.005, 0.0, 0.0], [0.0, 0.0, 29.959]], "symbols": ["Ti", "Ti", "S", "S", "S", "S", "S", "S", "Ti", "Ti", "S", "S", "S", "S", "S", "S", "Ti", "Ti", "S", "S", "S", "S", "S", "S", "Ti", "Ti", "S", "S", "S", "S", "S", "S", "Ti", "Ti", "S", "S", "S", "S", "S", "S", "Re", "Re", "Re", "Re", "Re", "Re", "Re", "Re", "Re", "Re", "Re", "Re", "Re", "Re", "Re", "Re", "Re", "Re", "Re", "Re", "Re", "Re", "Re", "Re", "Re", "Re", "Re", "Re", "Re", "Re", "Re", "Re", "Re", "Re", "Re", "Re", "Re", "Re", "Re", "Re", "Re", "Re", "Re", "Re", "Re", "Re", "Re", "Re", "Re", "Re", "Re", "Re", "Re", "Re", "Re", "Re"], "positions_A": [[-21.378, 2.806, 21.236], [-19.916, 5.45, 18.419], [-21.73, 4.683, 17.106], [-19.597, 3.828, 22.573], [-20.064, 6.797, 16.229], [-19.568, 6.802, 22.59], [-21.349, 5.329, 20.409], [-19.828, 2.824, 19.267], [-18.0, 2.794, 20.932], [-16.509, 5.416, 18.222], [-18.301, 4.336, 16.94], [-16.33, 3.835, 22.427], [-16.553, 6.948, 16.276], [-16.285, 6.809, 22.429], [-18.052, 5.32, 20.041], [-16.278, 2.839, 19.142], [-14.602, 2.836, 20.958], [-12.643, 5.497, 18.683], [-14.981, 4.469, 16.329], [-13.051, 3.888, 22.648], [-13.265, 7.043, 16.79], [-13.008, 6.863, 22.668], [-14.691, 5.352, 19.951], [-12.692, 2.929, 19.434], [-11.18, 2.871, 21.372], [-9.402, 5.309, 18.944], [-10.992, 4.949, 17.225], [-9.529, 3.85, 22.928], [-10.124, 7.499, 16.179], [-9.499, 6.823, 22.939], [-11.206, 5.413, 20.551], [-9.422, 2.816, 19.587], [-7.773, 2.794, 21.46], [-6.114, 5.019, 18.882], [-7.875, 5.172, 17.25], [-6.001, 3.807, 22.864], [-6.651, 7.547, 16.184], [-5.976, 6.781, 22.848], [-7.775, 5.268, 20.667], [-6.174, 2.7, 19.532], [-2.362, 3.604, 14.905], [0.037, 0.01, 14.95], [-4.844, 2.183, 14.794], [-9.837, 4.332, 14.806], [-7.414, 0.689, 14.938], [-12.145, 2.74, 14.908], [-14.607, 1.394, 14.957], [-0.028, 2.494, 14.027], [-14.566, 3.918, 14.05], [-2.433, 1.082, 14.029], [-7.285, 3.237, 14.014], [-4.868, 4.676, 14.048], [-9.674, 1.792, 14.015], [-12.139, 0.307, 14.012], [-1.215, 4.291, 12.49], [-15.791, 0.715, 12.49], [-3.644, 2.861, 12.49], [-8.503, 5.006, 12.49], [-6.073, 1.43, 12.49], [-10.932, 3.576, 12.49], [-13.361, 2.145, 12.49], [-15.791, 3.218, 11.696], [-13.361, 4.648, 11.696], [-1.215, 1.788, 11.696], [-6.073, 3.933, 11.696], [-3.644, 0.358, 11.696], [-8.503, 2.503, 11.696], [-10.932, 1.073, 11.696], [0.0, 5.006, 10.077], [-14.576, 1.43, 10.077], [-2.429, 3.576, 10.077], [-7.288, 0.715, 10.077], [-4.859, 2.145, 10.077], [-9.717, 4.291, 10.077], [-12.147, 2.861, 10.077], [-14.576, 3.933, 9.292], [-12.147, 0.358, 9.292], [0.0, 2.503, 9.292], [-4.859, 4.648, 9.292], [-2.429, 1.073, 9.292], [-7.288, 3.218, 9.292], [-9.717, 1.788, 9.292], [-15.791, 0.715, 7.693], [-13.361, 2.145, 7.693], [-1.215, 4.291, 7.693], [-6.073, 1.43, 7.693], [-3.644, 2.861, 7.693], [-8.503, 5.006, 7.693], [-10.932, 3.576, 7.693], [-13.361, 4.648, 7.03], [-10.932, 1.073, 7.03], [-15.791, 3.218, 7.03], [-3.644, 0.358, 7.03], [-1.215, 1.788, 7.03], [-6.073, 3.933, 7.03], [-8.503, 2.503, 7.03]]}}, {"contact_thickness": "10 planes", "contact_strains": [0.0391, -0.0447], "area_A2": 85.13, "weight": 0.5, "values": {"electron_barrier_eV": 0.013, "hole_barrier_eV": 1.103, "work_function_of_slab_underside_eV": 4.837, "vacuum_level_change_on_adding_sheet_eV": -0.013, "rigid_work_of_separation_J_per_m2": 5.762, "spacing_between_outer_planes_A": 1.762}, "largest_force_eV_per_A": 0.032, "structure_from_learned_potential": {"cell_A": [[0.0, 5.006, 0.0], [-17.005, 0.0, 0.0], [0.0, 0.0, 32.364]], "symbols": ["Ti", "Ti", "S", "S", "S", "S", "S", "S", "Ti", "Ti", "S", "S", "S", "S", "S", "S", "Ti", "Ti", "S", "S", "S", "S", "S", "S", "Ti", "Ti", "S", "S", "S", "S", "S", "S", "Ti", "Ti", "S", "S", "S", "S", "S", "S", "Re", "Re", "Re", "Re", "Re", "Re", "Re", "Re", "Re", "Re", "Re", "Re", "Re", "Re", "Re", "Re", "Re", "Re", "Re", "Re", "Re", "Re", "Re", "Re", "Re", "Re", "Re", "Re", "Re", "Re", "Re", "Re", "Re", "Re", "Re", "Re", "Re", "Re", "Re", "Re", "Re", "Re", "Re", "Re", "Re", "Re", "Re", "Re", "Re", "Re", "Re", "Re", "Re", "Re", "Re", "Re", "Re", "Re", "Re", "Re", "Re", "Re", "Re", "Re", "Re", "Re", "Re", "Re", "Re", "Re"], "positions_A": [[-15.031, 3.536, 23.903], [-13.37, 5.807, 21.352], [-15.082, 5.904, 19.641], [-13.257, 4.544, 25.3], [-13.942, 8.304, 18.607], [-13.255, 7.522, 25.307], [-15.034, 6.007, 23.106], [-13.411, 3.464, 21.986], [-11.617, 3.541, 23.712], [-10.178, 6.242, 20.907], [-11.96, 5.452, 19.609], [-9.829, 4.565, 25.054], [-10.334, 7.541, 18.647], [-9.83, 7.54, 25.067], [-11.582, 6.069, 22.884], [-10.067, 3.585, 21.733], [-8.25, 3.546, 23.414], [-6.781, 6.099, 20.674], [-8.605, 5.052, 19.347], [-6.547, 4.573, 24.864], [-6.806, 7.657, 18.704], [-6.534, 7.543, 24.867], [-8.299, 6.074, 22.494], [-6.552, 3.576, 21.578], [-4.85, 3.572, 23.382], [-2.846, 6.233, 21.086], [-5.303, 5.204, 18.728], [-3.284, 4.588, 25.086], [-3.551, 7.806, 19.231], [-3.265, 7.554, 25.049], [-4.916, 6.092, 22.335], [-2.928, 3.668, 21.86], [-1.427, 3.585, 23.796], [0.371, 5.994, 21.342], [-1.184, 5.694, 19.594], [0.22, 4.559, 25.364], [-0.451, 8.187, 18.595], [0.23, 7.534, 25.347], [-1.432, 6.135, 22.951], [0.342, 3.543, 22.001], [-2.432, 3.436, 17.315], [-0.1, 0.024, 17.262], [-4.867, 2.13, 17.388], [-9.637, 4.335, 17.3], [-7.273, 0.727, 17.402], [-12.15, 2.875, 17.215], [-14.652, 1.446, 17.322], [0.024, 2.513, 16.426], [-14.578, 3.957, 16.431], [-2.439, 0.986, 16.418], [-7.304, 3.193, 16.442], [-4.875, 4.66, 16.454], [-9.744, 1.807, 16.447], [-12.14, 0.369, 16.437], [-1.215, 4.291, 14.902], [-15.791, 0.715, 14.902], [-3.644, 2.861, 14.902], [-8.503, 5.006, 14.902], [-6.073, 1.43, 14.902], [-10.932, 3.576, 14.902], [-13.361, 2.145, 14.902], [-15.791, 3.218, 14.088], [-13.361, 4.648, 14.088], [-1.215, 1.788, 14.088], [-6.073, 3.933, 14.088], [-3.644, 0.358, 14.088], [-8.503, 2.503, 14.088], [-10.932, 1.073, 14.088], [0.0, 5.006, 12.48], [-14.576, 1.43, 12.48], [-2.429, 3.576, 12.48], [-7.288, 0.715, 12.48], [-4.859, 2.145, 12.48], [-9.717, 4.291, 12.48], [-12.147, 2.861, 12.48], [-14.576, 3.933, 11.68], [-12.147, 0.358, 11.68], [0.0, 2.503, 11.68], [-4.859, 4.648, 11.68], [-2.429, 1.073, 11.68], [-7.288, 3.218, 11.68], [-9.717, 1.788, 11.68], [-15.791, 0.715, 10.066], [-13.361, 2.145, 10.066], [-1.215, 4.291, 10.066], [-6.073, 1.43, 10.066], [-3.644, 2.861, 10.066], [-8.503, 5.006, 10.066], [-10.932, 3.576, 10.066], [-13.361, 4.648, 9.234], [-10.932, 1.073, 9.234], [-15.791, 3.218, 9.234], [-3.644, 0.358, 9.234], [-1.215, 1.788, 9.234], [-6.073, 3.933, 9.234], [-8.503, 2.503, 9.234], [-14.576, 1.43, 7.649], [-12.147, 2.861, 7.649], [0.0, 5.006, 7.649], [-4.859, 2.145, 7.649], [-2.429, 3.576, 7.649], [-7.288, 0.715, 7.649], [-9.717, 4.291, 7.649], [-12.147, 0.358, 7.0], [-9.717, 1.788, 7.0], [-14.576, 3.933, 7.0], [-2.429, 1.073, 7.0], [0.0, 2.503, 7.0], [-4.859, 4.648, 7.0], [-7.288, 3.218, 7.0]]}, "structure_after_dft": {"cell_A": [[0.0, 5.006, 0.0], [-17.005, 0.0, 0.0], [0.0, 0.0, 32.364]], "symbols": ["Ti", "Ti", "S", "S", "S", "S", "S", "S", "Ti", "Ti", "S", "S", "S", "S", "S", "S", "Ti", "Ti", "S", "S", "S", "S", "S", "S", "Ti", "Ti", "S", "S", "S", "S", "S", "S", "Ti", "Ti", "S", "S", "S", "S", "S", "S", "Re", "Re", "Re", "Re", "Re", "Re", "Re", "Re", "Re", "Re", "Re", "Re", "Re", "Re", "Re", "Re", "Re", "Re", "Re", "Re", "Re", "Re", "Re", "Re", "Re", "Re", "Re", "Re", "Re", "Re", "Re", "Re", "Re", "Re", "Re", "Re", "Re", "Re", "Re", "Re", "Re", "Re", "Re", "Re", "Re", "Re", "Re", "Re", "Re", "Re", "Re", "Re", "Re", "Re", "Re", "Re", "Re", "Re", "Re", "Re", "Re", "Re", "Re", "Re", "Re", "Re", "Re", "Re", "Re", "Re"], "positions_A": [[-15.073, 3.51, 23.865], [-13.41, 5.74, 21.294], [-15.167, 5.885, 19.655], [-13.3, 4.524, 25.27], [-13.942, 8.258, 18.585], [-13.276, 7.497, 25.255], [-15.076, 5.984, 23.071], [-13.472, 3.418, 21.94], [-11.67, 3.521, 23.644], [-10.202, 6.174, 20.831], [-12.013, 5.398, 19.528], [-9.887, 4.543, 24.979], [-10.346, 7.517, 18.633], [-9.86, 7.517, 24.997], [-11.639, 6.046, 22.819], [-10.119, 3.542, 21.676], [-8.29, 3.508, 23.338], [-6.793, 6.133, 20.62], [-8.594, 5.059, 19.348], [-6.62, 4.548, 24.833], [-6.838, 7.668, 18.679], [-6.576, 7.521, 24.832], [-8.337, 6.036, 22.445], [-6.57, 3.553, 21.546], [-4.893, 3.55, 23.362], [-2.944, 6.233, 21.077], [-5.267, 5.188, 18.736], [-3.342, 4.603, 25.051], [-3.552, 7.774, 19.194], [-3.301, 7.579, 25.071], [-4.98, 6.065, 22.357], [-2.985, 3.649, 21.836], [-1.474, 3.587, 23.774], [0.302, 6.024, 21.344], [-1.283, 5.663, 19.63], [0.176, 4.566, 25.331], [-0.415, 8.21, 18.575], [0.205, 7.539, 25.341], [-1.503, 6.132, 22.949], [0.285, 3.532, 21.99], [-2.434, 3.456, 17.295], [-0.104, 0.042, 17.219], [-4.889, 2.11, 17.359], [-9.657, 4.318, 17.3], [-7.255, 0.728, 17.355], [-12.136, 2.888, 17.192], [-14.705, 1.402, 17.34], [0.037, 2.511, 16.414], [-14.572, 3.954, 16.418], [-2.417, 1.016, 16.416], [-7.313, 3.208, 16.43], [-4.851, 4.639, 16.453], [-9.721, 1.794, 16.433], [-12.148, 0.381, 16.45], [-1.215, 4.291, 14.894], [-15.791, 0.715, 14.894], [-3.644, 2.861, 14.894], [-8.503, 5.006, 14.894], [-6.073, 1.43, 14.894], [-10.932, 3.576, 14.894], [-13.361, 2.145, 14.894], [-15.791, 3.218, 14.095], [-13.361, 4.648, 14.095], [-1.215, 1.788, 14.095], [-6.073, 3.933, 14.095], [-3.644, 0.358, 14.095], [-8.503, 2.503, 14.095], [-10.932, 1.073, 14.095], [0.0, 5.006, 12.494], [-14.576, 1.43, 12.494], [-2.429, 3.576, 12.494], [-7.288, 0.715, 12.494], [-4.859, 2.145, 12.494], [-9.717, 4.291, 12.494], [-12.147, 2.861, 12.494], [-14.576, 3.933, 11.703], [-12.147, 0.358, 11.703], [0.0, 2.503, 11.703], [-4.859, 4.648, 11.703], [-2.429, 1.073, 11.703], [-7.288, 3.218, 11.703], [-9.717, 1.788, 11.703], [-15.791, 0.715, 10.084], [-13.361, 2.145, 10.084], [-1.215, 4.291, 10.084], [-6.073, 1.43, 10.084], [-3.644, 2.861, 10.084], [-8.503, 5.006, 10.084], [-10.932, 3.576, 10.084], [-13.361, 4.648, 9.303], [-10.932, 1.073, 9.303], [-15.791, 3.218, 9.303], [-3.644, 0.358, 9.303], [-1.215, 1.788, 9.303], [-6.073, 3.933, 9.303], [-8.503, 2.503, 9.303], [-14.576, 1.43, 7.706], [-12.147, 2.861, 7.706], [0.0, 5.006, 7.706], [-4.859, 2.145, 7.706], [-2.429, 3.576, 7.706], [-7.288, 0.715, 7.706], [-9.717, 4.291, 7.706], [-12.147, 0.358, 7.038], [-9.717, 1.788, 7.038], [-14.576, 3.933, 7.038], [-2.429, 1.073, 7.038], [0.0, 2.503, 7.038], [-4.859, 4.648, 7.038], [-7.288, 3.218, 7.038]]}}], "notes_on_the_results": {"notes": ["in the first cell, the atoms of the sheet's lowest plane lie from 1.29 to 2.36 Å over the contact's top plane, and the barriers are means over places that differ by up to 0.06 eV", "in the second cell, the atoms of the sheet's lowest plane lie from 1.28 to 2.36 Å over the contact's top plane, and the barriers are means over places that differ by up to 0.05 eV", "in the slab's own method the sheet's conduction edge lies at −0.36 eV from the Fermi level, so with 0.1 eV of smearing electrons enter that band and hold the Fermi level there; the electron barrier uses HSE06's edge with its spin–orbit shift, which lies at +0.37 eV from that one", "a bond in the sheet has changed by over 10%, so the barriers only say where the free sheet's edges would lie"]}, "run_times": ["starting structure from the learned potential PET-MAD, 2 runs (96 to 110 atoms): 117 to 189 s each on 16 vCPUs (AMD EPYC).", "r²SCAN+rVV10 relaxation in our DFT code, 2 runs (96 to 110 atoms): 467 to 480 s each on 60 vCPUs (AMD EPYC).", "r²SCAN+rVV10 single point in our DFT code, 2 runs (96 to 110 atoms): 165 to 206 s each on 60 vCPUs (AMD EPYC).", "r²SCAN+rVV10 single points on the whole and its two parts in our DFT code, 2 runs (96 to 110 atoms): 183 to 210 s each on 60 vCPUs (AMD EPYC)."]}